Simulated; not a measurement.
{"formula": "Y4AgIn", "space_group": "P4/mmm", "property": "electric field gradients and quadrupole couplings", "method": {"name": "r²SCAN", "program": "dft", "known_error": "In our tests on 74 crystals, none a known magnet or with a U, 83 quadrupole couplings lay typically 10% from the measured ones, but small ones can be far off, and in four salts with nearly degenerate d orbitals Fe's Mössbauer splittings were mostly 1.6 to 3 times too large."}, "notes": ["The gradients are for atoms at rest. Vzz is the tensor's principal value of largest size. A coupling is the size of eQVzz/h, for the isotope's tabulated quadrupole moment Q (Stone, IAEA, INDC(NDS)-0833, 2021). A site's number counts its element's sites in the structure's order.", "Spin–orbit coupling is left out, which can move the gradients at and beside In. In our tests it moved some heavy elements' by next to nothing, and Bi's in Bi₂Se₃ by over half.", "The gradients are those of the magnetic state, whose order, uneven filling of the orbitals or slight distortion can give a site a gradient or an asymmetry that the structure's symmetry forbids. Where it makes a site's atoms differ, the largest is given. An NQR line leaves out the hyperfine field of that order, which would split it.", "The remaining notes are on the crystal's structure and ground state.", "r²SCAN can give a metal moments that are too large, or that the real one lacks, and can choose the wrong order."], "caution": "Some of these results are doubtful; see the notes after them.", "values": {"sites": {"Y1": {"Vzz_1e21_V_per_m2": 0.19, "asymmetry": 0.0}, "Y2": {"Vzz_1e21_V_per_m2": 1.39, "asymmetry": 0.0}, "Ag": {"Vzz_1e21_V_per_m2": -2.23, "asymmetry": 0.0}, "In": {"Vzz_1e21_V_per_m2": -6.96, "asymmetry": 0.0, "Vzz_axis": "along c", "isotope": "115In", "quadrupole_coupling_size_MHz": 130, "highest_NQR_line_MHz": 21.7}}}, "structure": {"cell": {"a": 3.669, "c": 12.511}, "sites": [["Y", "2g", 0, 0, 0.3429], ["Y", "2h", 0.5, 0.5, 0.1435], ["Ag", "1a", 0, 0, 0], ["In", "1d", 0.5, 0.5, 0.5]], "relaxed_in": "r²SCAN", "starting_structure": "a calculated one from the Alexandria database"}, "ground_state": {"method": "r²SCAN", "program": "dft", "energy_above_hull_meV_per_atom": 49, "magnetic_order": "ferromagnetic", "kind_of_order_is_decided_in_this_method": false}, "notes_on_the_results": {"notes": ["By Löwdin's projections, In's p orbital along the axis of Vzz holds 0.95 electrons, and the two across it 0.76 each on average. These counts move charge from anions to cations, so they compare only between sites with like neighbours, and to about 0.03 electron. In our tests an imbalance of under 0.2 electron followed the gradient poorly.", "At Y1, Y2 and Ag, a coarser mesh of k-points may change the gradient by up to a quarter, or by 0.04 × 10²¹ V/m² where it is small.", "The remaining notes are on the crystal's structure and ground state.", "The magnetic order is undecided, since the lowest states are too close to rank with confidence."]}, "run_times": {"this_property": ["r²SCAN single point with electric field gradients, 2 runs (6 atoms, spin-polarised): 27 s (1,152 k-points) and 35 s (2,420 k-points) on 16 vCPUs (AMD EPYC).", "r²SCAN single point (6 atoms, 512 k-points, spin-polarised): 38 s on 4 vCPUs (AMD EPYC).", "Together these used 19 vCPU-minutes."]}}